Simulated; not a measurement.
{"formula": "Rb2PbSnBi2", "space_group": "P3m1", "property": "Bader charges", "method": {"name": "r²SCAN+rVV10, with Bader's analysis of the density", "program": "our DFT code", "known_error": "In our tests on over 100 crystals, our DFT code's and VASP's mean charges of an element differed by 0.01 e in the median, and by about 0.3 e at most, in perchlorates, where our DFT code's match a calculation with all the electrons."}, "notes": ["A Bader charge is not an oxidation state: in a salt it's usually smaller, and in an alloy it also counts how the atoms share the space.", "Our own script averages the atoms' charges, and gives any maximum of the density on a bond between two like atoms of a non-metal or metalloid to those atoms.", "The values leave out spin–orbit coupling.", "The remaining notes are on the crystal's structure and ground state.", "Without spin–orbit coupling, the gap in r²SCAN+rVV10 of a compound of Pb, Bi or Po can be far wider than the real one, as it is in PbTe and Bi₂Te₃.", "With spin–orbit coupling a gap in r²SCAN+rVV10 is usually too narrow, so it needn't be nearer the real one than the gap without."], "values": {"mean_charges_e": {"Rb": 0.72, "Pb": -0.13, "Sn": -0.09, "Bi": -0.61}, "mean_basin_volumes_Å3": {"Rb": 31.8, "Pb": 43.4, "Sn": 42.8, "Bi": 47.4}}, "structure": {"cell": {"a": 4.592, "c": 13.386}, "sites": [["Rb", "1a", 0, 0, 0], ["Rb", "1b", "1/3", "2/3", 0.4993], ["Pb", "1c", "2/3", "1/3", 0.6976], ["Sn", "1c", "2/3", "1/3", 0.2012], ["Bi", "1a", 0, 0, 0.3085], ["Bi", "1b", "1/3", "2/3", 0.81]], "relaxed_in": "r²SCAN+rVV10", "starting_structure": "a calculated one from the Open Quantum Materials Database"}, "ground_state": {"method": "r²SCAN+rVV10", "program": "our DFT code", "energy_above_hull_meV_per_atom": 16, "magnetic_order": "none"}, "run_times": {"this_property": ["Our DFT code, r²SCAN+rVV10 single point with Bader charges (6 atoms, 192 k-points): 36 s on 4 vCPUs (Intel Xeon)."]}}